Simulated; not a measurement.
{"formula": "Cs2AuCl", "space_group": "Cmcm", "property": "orbital make-up of the electronic states", "method": {"name": "r²SCAN+rVV10, with Löwdin's projections of the states", "program": "our DFT code", "known_error": "In our tests on 61 crystals, our DFT code and VASP agreed within 0.05 eV on a centre and 1 point on a share nine times in ten, but another choice of orbitals often changes a share by 10 to 60% of itself, and typically moves a centre by 0.1 eV, or by 0.3 for an early metal's d and 0.7 for a metal's p."}, "notes": ["Our DFT code projects the states on free atoms' orbitals, made orthogonal by Löwdin's method, and our own script averages over energy, so counts and shares are approximate.", "A shell's centre is the mean energy of the middle 80% of its filled states, over all its element's atoms, and its marks are the means around their 10% and 90% points. Its count includes its share of the bonds, so a formally empty shell has one too.", "Energies are from the valence-band top, and states are counted down to −12 eV, or −17 for Cs 5p and Cl 3p. A shell may have gaps between its marks, so its centre is a mean and needn't be a level. Weight in a distant band can pull a mark far out, and the centre too.", "The shares of the highest filled and the lowest empty state are means over any states that are degenerate with them. Those within 0.3 eV can differ, since a flatter band nearby can outweigh that state.", "The empty d shell of Cs isn't projected on, so the other atoms' shares take in part of that weight.", "These states are calculated without spin–orbit coupling, which would split Au 5d and Cs 5p."], "caution": "Some of these results are doubtful; see the notes after them.", "values": {"filled_shells": {"Cs 5p": {"electrons_per_atom": 6.0, "centre_eV": -9.51, "lower_mark_eV": -9.8, "upper_mark_eV": -9.2}, "Au 5d": {"electrons_per_atom": 9.9, "centre_eV": -3.13, "lower_mark_eV": -3.9, "upper_mark_eV": -2.4}, "Cl 3p": {"electrons_per_atom": 5.8, "centre_eV": -3.99, "lower_mark_eV": -4.2, "upper_mark_eV": -3.8}}, "shares_within_0.3_eV_of_the_valence_band_top_percent": {"Au 5d": 5, "Cl 3p": 1, "the rest": 94}, "shares_within_0.3_eV_of_the_conduction_band_bottom_percent": {"Cl 3p": 1, "Au 5d": 1, "the rest": 98}, "shares_of_the_highest_filled_state_percent": {"Au 5d": 4, "Cl 3p": 1, "the rest": 96}, "shares_of_the_lowest_empty_state_percent": {"Cl 3p": 2, "the rest": 98}}, "structure": {"cell": {"a": 4.954, "b": 26.715, "c": 4.865}, "sites": [["Cs", "4c", 0, 0.0648, 0.25], ["Cs", "4c", 0, 0.319, 0.25], ["Au", "4c", 0, 0.4682, 0.25], ["Cl", "4c", 0, 0.191, 0.25]], "relaxed_in": "r²SCAN+rVV10", "starting_structure": "a calculated one from the Alexandria database"}, "ground_state": {"method": "r²SCAN+rVV10", "program": "our DFT code", "energy_above_hull_meV_per_atom": 34, "magnetic_order": "none"}, "notes_on_the_results": {"notes": ["The highest energy at which Cs 5p holds most of the states is −9.11 eV, and the next band begins 4.65 eV above that.", "The rest of the states lies in shells that aren't named, such as most elements' outer s, or in no orbital, as between the atoms. At the valence-band top and conduction-band bottom it is so large that the named shells are a poor description. Most metals' empty p shells aren't projected on, so their neighbours' counts and shares take in part of that weight.", "The remaining notes are on the crystal's structure and ground state.", "In our tests on compounds of Rh, Ir, Pd, Pt or Au with oxygen or a halogen, so narrow a gap in r²SCAN+rVV10 was typically 45 to 65% narrower than HSE06's, which may itself be too wide."]}, "run_times": {"this_property": ["Our DFT code, r²SCAN+rVV10 single point with density of states (8 atoms, 6×6×6 k-mesh, 12×12×12 k-mesh for the density of states): 37 s on 16 vCPUs (Intel Xeon)."]}}